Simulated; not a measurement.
{"formula": "HfC", "space_group": "Fm-3m", "property": "relaxed structure and ground state", "method": {"name": "optB88-vdW", "program": "VASP 6.6.1", "in_general": "The crystal is relaxed with density functional theory in VASP, a plane-wave PAW code, using optB88-vdW, a nonlocal van der Waals functional, with spin. DFT starts from a learned potential's guess (PET-MAD or PET-OMat) where that lies near the starting structure, and from the starting structure too where the guess goes far. A few collinear magnetic orders are tried wherever a moment survives, and the relaxation keeps the starting symmetry unless such an order lowers it. All this is at 0 K, for perfectly ordered crystals, without zero-point energy, spin–orbit coupling or a Hubbard U. VASP gives the energies, forces and stresses, and our own optimiser moves the atoms and the cell, with the stress corrected for the finite cutoff."}, "values": {"volume_Å3_per_atom": 12.57, "density_g_per_cm3": 12.58, "formation_energy_eV_per_atom": -1.028, "band_gap_eV": 0.0, "magnetic_order": "none"}, "structure": {"cell": {"a": 4.65}, "sites": [["Hf", "4a", 0, 0, 0], ["C", "4b", 0.5, 0.5, 0.5]], "relaxed_in": "optB88-vdW", "starting_structure": "a calculated one from the Materials Project", "before_relaxation": {"space_group": "Fm-3m", "cell": {"a": 4.634}, "sites": [["Hf", "4a", 0, 0, 0], ["C", "4b", 0.5, 0.5, 0.5]]}}, "notes_on_the_results": {"notes": ["Relaxed HfC: space group Fm-3m, 2 atoms in the primitive cell, 12.57 Å³ per atom, 12.58 g/cm³", "Neighbours: Hf has 6 C at 2.33 Å and 12 Hf at 3.29 Å [HfC₆ octahedron]. C has 6 Hf at 2.33 Å.", "Formation energy: −1.028 eV per atom, from hcp Hf (space group P6_3/mmc) and graphite (space group P6_3/mmc).", "Magnetism: no moments. No lower state came from starting with parallel spins.", "Band gap (optB88-vdW): none, so it is a metal. Its electrons could fill whole bands, but these overlap the next by at least 1.42 eV. The density of states at the Fermi level, averaged over about 0.1 eV, is 0.13 per eV per atom."]}, "run_times": {"this_calculation": ["VASP, optB88-vdW single point, 3 runs (2 atoms, light settings): from 12 s (12×12×12 k-mesh) to 21 s (12×12×12 k-mesh, spin-polarised) on 16 vCPUs, summing to 46 s.", "The learned potential PET-OMat, finite-difference Hessian to precondition DFT's relaxation, 2 runs (2 atoms): 8 to 9 s each on 4 vCPUs (AMD EPYC).", "VASP, optB88-vdW relaxation, 2 runs (2 atoms, 3 steps): 35 s (16×16×16 k-mesh) and 39 s (12×12×12 k-mesh) on 16 vCPUs (AMD EPYC).", "VASP, optB88-vdW single point with band energies (2 atoms, 12×12×12 k-mesh, bands at 145 k-points): 54 s on 16 vCPUs (AMD EPYC).", "Together these used 48 vCPU-minutes."]}}